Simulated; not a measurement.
{"formula": "ScMgPdIn", "space_group": "F-43m", "property": "Bader charges", "method": {"name": "r²SCAN, with Bader's analysis of the density", "program": "our DFT code", "known_error": "In our tests on over 100 crystals, our DFT code's and VASP's mean charges of an element differed by 0.01 e in the median, and by about 0.3 e at most, in perchlorates, where our DFT code's match a calculation with all the electrons."}, "notes": ["A Bader charge is not an oxidation state: in a salt it's usually smaller, and in an alloy it also counts how the atoms share the space.", "Our own script averages the atoms' charges, and gives any maximum of the density on a bond between two like atoms of a non-metal or metalloid to those atoms.", "Electrons between the atoms, as in an electride, count as an atom's unless the density has a maximum there."], "values": {"mean_charges_e": {"Sc": 1.39, "Mg": 1.47, "Pd": -1.8, "In": -1.05}, "mean_basin_volumes_Å3": {"Sc": 12.4, "Mg": 6.6, "Pd": 27.3, "In": 27.7}}, "structure": {"cell": {"a": 6.667}, "sites": [["Sc", "4a", 0, 0, 0], ["Mg", "4c", 0.25, 0.25, 0.25], ["Pd", "4d", 0.75, 0.75, 0.75], ["In", "4b", 0.5, 0.5, 0.5]], "relaxed_in": "r²SCAN", "starting_structure": "a calculated one from the Open Quantum Materials Database"}, "ground_state": {"method": "r²SCAN", "program": "our DFT code", "energy_above_hull_meV_per_atom": 89, "magnetic_order": "none"}, "run_times": {"this_property": ["Our DFT code, r²SCAN single point with Bader charges (4 atoms, 14×14×14 k-mesh): 12 s on 4 vCPUs (Intel Xeon)."]}}